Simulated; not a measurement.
{"formula": "Bi8Rh8O27", "space_group": "R3m", "property": "relaxed structure and formation energy", "method": {"name": "r²SCAN", "program": "dft", "known_error": "On oxides and halides in our tests, it missed measured formation enthalpies by 0.07 eV per atom and volumes by 1% on average. Its competing phases and elements may have used any of our builds. Put on one zero, their energies agreed within 0.13 meV per atom in nine of ten, but about one magnetic run in fifty ended in another state."}, "notes": ["A learned potential took the relaxation's first steps, and DFT finished it. No distortion of lower symmetry was looked for, except any that an order of spins or orbitals brings, so the crystal may be unstable against one.", "The values with spin–orbit coupling rest on a further run, with no atom moved. All the others leave it out. In our tests on four compounds of Pb, formation energies lay 0.12 eV per atom below measured enthalpies on average without the coupling, and 0.03 below with it.", "The hull is built from a list of measured and predicted phases of these elements, in the same method. Most of those were relaxed by a learned potential and then loosely by DFT, which in a few left the potential's cell as it was.", "In our tests the cohesive energies of 22 transition metals missed by 0.4 eV per atom on average, and a compound carries its elements' errors in proportion.", "Without spin–orbit coupling, which lowers free atoms of Tl, Pb, Bi and Po, the cohesive energy is too high.", "The states at the Fermi level are averaged over about 0.1 eV.", "A label such as Bi1 counts that element's sites, in the structure's order.", "The formation energy is relative to rhombohedral Bi, fcc Rh and O₂ molecules.", "Our list of phases has no other structure of this formula, so none was compared.", "The relaxed crystal is itself among the listed phases, one from the Materials Project."], "structure": {"cell": {"a": 7.223, "c": 35.349}, "sites": [["Bi", "3a", 0, 0, 0], ["Bi", "3a", 0, 0, 0.4952], ["Bi", "9b", 0.1627, 0.8373, 0.0774], ["Bi", "9b", 0.167, 0.833, 0.5805], ["Rh", "3a", 0, 0, 0.246], ["Rh", "3a", 0, 0, 0.7468], ["Rh", "9b", 0.1661, 0.8339, 0.3291], ["Rh", "9b", 0.1653, 0.8347, 0.8292], ["O", "3a", 0, 0, 0.4263], ["O", "3a", 0, 0, 0.5575], ["O", "3a", 0, 0, 0.941], ["O", "9b", 0.1365, 0.8635, 0.7743], ["O", "9b", 0.1395, 0.8605, 0.1474], ["O", "9b", 0.1394, 0.8606, 0.2739], ["O", "9b", 0.1401, 0.8599, 0.6497], ["O", "9b", 0.1913, 0.8087, 0.3856], ["O", "9b", 0.1955, 0.8045, 0.009], ["O", "9b", 0.1956, 0.8044, 0.5099], ["O", "9b", 0.1957, 0.8043, 0.8847]], "relaxed_in": "r²SCAN", "before_relaxation": {"source": "a calculated one from the Materials Project", "space_group": "R3m", "cell": {"a": 7.315, "c": 35.826}, "sites": [["Bi", "3a", 0, 0, 0], ["Bi", "3a", 0, 0, 0.4951], ["Bi", "9b", 0.1621, 0.8379, 0.0777], ["Bi", "9b", 0.167, 0.833, 0.5804], ["Rh", "3a", 0, 0, 0.2461], ["Rh", "3a", 0, 0, 0.7468], ["Rh", "9b", 0.1663, 0.8337, 0.3291], ["Rh", "9b", 0.1655, 0.8345, 0.8294], ["O", "3a", 0, 0, 0.4275], ["O", "3a", 0, 0, 0.5577], ["O", "3a", 0, 0, 0.9401], ["O", "9b", 0.1375, 0.8625, 0.7741], ["O", "9b", 0.1402, 0.8598, 0.1477], ["O", "9b", 0.1397, 0.8603, 0.2738], ["O", "9b", 0.1404, 0.8596, 0.6492], ["O", "9b", 0.1913, 0.8087, 0.3857], ["O", "9b", 0.1947, 0.8053, 0.0094], ["O", "9b", 0.195, 0.805, 0.5101], ["O", "9b", 0.1945, 0.8055, 0.885]]}}, "values": {"formation_energy_eV_per_atom": -1.123, "energy_above_hull_meV_per_atom": 5, "cohesive_energy_eV_per_atom": 4.34, "band_gap_eV": 0.0, "states_at_fermi_level_per_eV_per_atom": 0.42, "unenhanced_sommerfeld_coefficient_mJ_per_K2_per_mol_of_atoms": 0.99, "density_g_per_cm3": 9.13, "volume_Å3_per_atom": 12.38, "magnetic_order": "none", "formation_energy_with_spin_orbit_eV_per_atom": -1.044, "band_gap_with_spin_orbit_eV": 0.0, "states_at_fermi_level_with_spin_orbit_per_eV_per_atom": 0.42, "dimensions_of_bonding": 3, "is_polar": true, "nearest_neighbours_Å": {"Rh–O": 1.96, "Bi–O": 2.09}, "neighbours": {"Bi1": "7 O (1 at 2.09, 3 at 2.47 and 3 at 2.49 Å)", "Bi2 and Bi4": "8 O at 2.20 to 2.52 Å", "Bi3": "7 O at 2.20 to 2.52 Å", "Rh1, Rh2, Rh3 and Rh4": "6 O at 1.96 to 2.03 Å [RhO₆ octahedron, angles 81 to 99°]", "O1 and O3": "4 Bi at 2.09 to 2.43 Å", "O2": "4 Bi (1 at 2.20 and 3 at 2.24 Å)", "O4, O5, O6, O7, O8, O9, O10 and O11": "2 Rh at 1.96 to 2.03 Å (128 to 131° apart) and 2 Bi at 2.44 to 2.52 Å"}, "shortest_distances_of_other_pairs_Å": {"Bi–Bi": 3.41, "Rh–Rh": 3.57, "Bi–Rh": 3.57}, "lowest_mixture_of_other_formulas": [{"formula": "Bi12Rh12O41", "space_group": "Imm2", "share_of_atoms": 0.986, "formation_energy_eV_per_atom": -1.131, "structure_is_from": "the Materials Project"}, {"formula": "Bi2O3", "space_group": "P2_1/c", "share_of_atoms": 0.01, "formation_energy_eV_per_atom": -1.284, "structure_is_from": "the Materials Project"}, {"formula": "Rh", "share_of_atoms": 0.004}], "energy_above_that_mixture_meV_per_atom": 5}, "notes_on_the_results": {"notes": ["Through their 7 O, Bi1 and Bi3 each share edges with 3 Bi and 6 Rh, and corners with 3 Bi. Through their 8 O, Bi2 and Bi4 each share edges with 6 Bi and 6 Rh. Through its 6 O, each Rh shares edges with 6 Bi, and corners with 6 Rh (Rh–O–Rh 128 to 131°).", "No lower state came from starting with parallel or opposed spins. The first, coarse run had moments, which died in the relaxation."]}, "run_times": {"relaxation_and_ground_state": ["The learned potential PET-MAD, first guess at the structure, which DFT may not use (43 atoms): 14 s on 4 vCPUs (Intel Xeon).", "r²SCAN single point, 2 runs (43 atoms): 87 s (25 k-points, spin-polarised) and 1.7 min (196 k-points) on 4 vCPUs (Intel Xeon).", "r²SCAN single point, 23 runs (light settings): from 13 s (43 atoms, 64 k-points, spin-polarised) to 2.1 min (86 atoms, 49 k-points, spin-polarised) on 16 vCPUs, summing to 18 min.", "r²SCAN relaxation (43 atoms, 108 k-points, spin-polarised, 6 steps): 57 s on 16 vCPUs (AMD EPYC).", "r²SCAN relaxation (43 atoms, 108 k-points, spin-polarised, 6 steps): 8 s on one H100 GPU.", "r²SCAN single point with band energies (43 atoms, 108 k-points, bands at 68 k-points): 4.4 min on 4 vCPUs (Intel Xeon 6975P-C).", "r²SCAN single point with density of states (43 atoms, 32 k-points, 256-point k-mesh for the density of states): 57 s on 4 vCPUs (AMD EPYC 9R45).", "r²SCAN+SOC single point with density of states (43 atoms, 32 k-points, 256-point k-mesh for the density of states): 7 s on one H100 GPU.", "Together these used 5.6 vCPU-hours and 14 s of an H100."]}}